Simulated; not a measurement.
{"formula": "YRh2Ge2", "space_group": "I4/mmm", "property": "surface energy and work function", "of": {"face": "(0 0 1)", "terminations": ["Y, with Ge at 1.26 Å beneath it as cut", "Ge, with 2 Rh at 1.32 Å beneath it as cut"]}, "method": {"name": "r²SCAN on a slab", "program": "dft", "known_error": "In our r²SCAN tests, work functions were 0.2 eV too low on average and up to 0.7 (37 faces of 16 crystals), and five elements' mean surface energies within 21% of measurement; compounds' are untested."}, "notes": ["The surface stress is rough: in our test on one face of a metal, it went from 0.8 to 1.9 N/m with the mesh and the thickness.", "The cut breaks 23.7 Y–Ge (3.17 Å), 23.7 Y–Rh (3.29 Å) and 5.9 Ge–Ge (2.52 Å) bonds per nm², for the two new faces together.", "The slab's two sides differ, so its energy and stress are their means, and any pair of numbers is in the order of the terminations.", "The slab is bare and stoichiometric. A learned potential (PET-OMat) chose its cut and starting positions, from which r²SCAN relaxed it, with its middle held. A reconstruction may have been missed, and no other thickness was tried."], "values": {"mean_surface_energy_J_per_m2": 1.29, "work_function_eV": [2.74, 4.58], "mean_tensile_surface_stress_averaged_over_directions_N_per_m": -0.1, "outer_atoms_move_out_from_slab_middle_A": [{"Y": -0.44}, {"Ge": -0.12}]}, "structure": {"cell": {"a": 4.109, "c": 10.304}, "sites": [["Y", "2a", 0, 0, 0], ["Rh", "4d", 0, 0.5, 0.25], ["Ge", "4e", 0, 0, 0.3779]], "relaxed_in": "r²SCAN", "starting_structure": "a measured one from the Crystallography Open Database", "slab": {"atoms": 15, "thickness_A": 15.5, "surface_cell": {"a": 4.11, "b": 4.11, "gamma": 90.0}}}, "ground_state": {"method": "r²SCAN", "program": "dft", "energy_above_hull_meV_per_atom": 0, "magnetic_order": "none"}, "notes_on_the_results": {"notes": ["Another cut of this face gives 1.31 J/m²."]}, "run_times": {"this_property": ["The learned potential PET-OMat, first guess at the structure, which DFT may not use (5 atoms): 10 s on 4 vCPUs (AMD EPYC).", "The learned potential PET-OMat, screening and relaxations of candidate slabs, 3 runs (at most 112 atoms): from 29 s (1 face) to 2.4 min (13 faces) on 16 vCPUs (AMD EPYC), summing to 3.7 min.", "r²SCAN relaxation in a fixed cell, 5 runs (cell with vacuum): from 16 s (15 atoms, 81 k-points, 5 steps) to 68 s (40 atoms, 36 k-points, 6 steps) on 16 vCPUs (AMD EPYC), summing to 3.8 min.", "r²SCAN single point, 4 runs: from 32 s (5 atoms, 2,548 k-points) to 68 s (5 atoms, 2,450 k-points) on 4 vCPUs (AMD EPYC), summing to 3.2 min.", "r²SCAN single point, 6 runs: from 24 s (10 atoms, 1,190 k-points) to 70 s (30 atoms, 98 k-points, cell with vacuum) on 16 vCPUs (AMD EPYC), summing to 5.1 min.", "Together these used 3.6 vCPU-hours.", "These runs were for 5 cuts of its faces together."]}}